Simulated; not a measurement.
{"formula": "ScZr2Ir", "space_group": "Immm", "property": "Mössbauer parameters", "of": {"nucleus": "193Ir"}, "method": {"name": "r²SCAN", "program": "dft", "known_error": "These runs use's own PAW data, which differ from the ground state's."}, "notes": ["Spin–orbit coupling is left out, which can move the gradients at and beside Ir. In our tests it moved some heavy elements' by next to nothing, and Bi's in Bi₂Se₃ by over half.", "Where the asymmetry is near 1, the signs and Vzz's axis say little."], "structure": {"cell": {"a": 3.415, "b": 4.835, "c": 9.859}, "sites": [["Sc", "2a", 0, 0, 0], ["Zr", "4j", 0.5, 0, 0.2841], ["Ir", "2c", 0.5, 0.5, 0]], "relaxed_in": "r²SCAN", "starting_structure": "a calculated one from the Alexandria database"}, "values": {"sites": {"Ir": {"isomer_shift_mm_per_s": 1.88, "quadrupole_splitting_mm_per_s": -2.31, "Vzz_1e21_V_per_m2": -13.3, "asymmetry": 0.89, "Vzz_axis": "along b"}}}, "ground_state": {"method": "r²SCAN", "program": "dft", "energy_above_hull_meV_per_atom": 86, "magnetic_order": "none"}, "notes_on_the_results": {"notes": ["The parameters are for atoms at rest. Velocities are for the γ ray of 73 keV. The splitting has the sign of eQVzz, for the ground level's tabulated quadrupole moment Q of +751 mb (Stone, IAEA, INDC(NDS)-0833, 2021).", "By Löwdin's projections in the DFT code, Ir's d orbitals hold 8.03 electrons, and dxy + dx²−y² − (dxz + dyz)/2 − dz² is −0.04, with z along the axis of Vzz. These counts move charge from anions to cations, so they compare only between sites with like neighbours, and to about 0.03 electron. A positive imbalance makes Vzz more positive, but uneven p orbitals, which aren't counted, often outweigh it.", "The isomer shift is against Ir metal, from the density at the nucleus by a straight line that is fitted to the measured shifts of 7 sites. So few sites make the known error itself unsure, and five of them are complex ions, which we calculated in salts of our own choice."]}, "run_times": {"this_property": ["r²SCAN single point with electric field gradients (4 atoms, 12,288 k-points): 74 s on 4 vCPUs (Intel Xeon).", "r²SCAN single point with electric field gradients on a coarser k-mesh as a check (4 atoms, 5,184 k-points): 70 s on 4 vCPUs (Intel Xeon).", "r²SCAN single point (4 atoms, 2,560 k-points): 19 s on 4 vCPUs (AMD EPYC).", "Together these used 11 vCPU-minutes."]}}